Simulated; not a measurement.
{"formula": "CdIn2I2Cl2", "space_group": "C2/m", "property": "effective masses", "method": {"name": "r²SCAN+rVV10 without spin–orbit coupling or phonons, as the bare bands' conductivity masses, averaged over each edge's carriers at 300 K", "program": "The DFT code and BoltzTraP2 26.3.1", "known_error": "In our tests against HSE06 with spin–orbit coupling, r²SCAN's mean masses were 8% off for the electrons of 12 semiconductors and 13% off for the holes of nine, which were mostly too light."}, "notes": ["A carrier's mass is the harmonic mean over directions.", "The distance to the next band is the least at one k-point, among the states within 0.1 eV of the edge.", "Spin–orbit coupling on its heavy atoms can change the masses markedly.", "Coordinates of k are in the reciprocal axes of the conventional cell.", "The remaining notes are on the crystal's structure and ground state.", "The gap of a halide in r²SCAN+rVV10 is typically 25 to 35% too narrow, by our tests."], "caution": "Some of these results are doubtful; see the notes after them.", "values": {"electron_mass_mₑ": 0.75, "electron_masses_by_direction_mₑ": {"along b": 0.46, "at 15° from a": 0.83, "at 15° from the normal to the ab plane": 1.6}, "electron_mass_within_layers_mₑ": 0.71, "electron_density_of_states_mass_mₑ": 1.7, "effective_density_of_conduction_states_at_300_K_per_cm3": 5.7e+19, "conduction_bottom_at": "near k = (0.01, 0.46, −0.47)", "distance_to_the_next_conduction_band_eV": 0.77, "hole_mass_mₑ": 1.4, "hole_masses_by_direction_mₑ": {"at 8° from a": 0.8, "along b": 1.6, "at 8° from the normal to the ab plane": 3.7}, "hole_mass_within_layers_mₑ": 2.2, "hole_density_of_states_mass_mₑ": 5.8, "effective_density_of_valence_states_at_300_K_per_cm3": 3.5e+20, "valence_top_at": "near k = (0.05, 0.24, 0.04)", "distance_to_the_next_valence_band_eV": 0.04}, "structure": {"cell": {"a": 14.882, "b": 4.296, "c": 8.741, "beta": 124.93}, "sites": [["Cd", "2a", 0, 0, 0], ["In", "4i", 0.1373, 0, 0.5708], ["I", "4i", 0.4363, 0, 0.1603], ["Cl", "4i", 0.2001, 0, 0.3043]], "relaxed_in": "r²SCAN+rVV10", "starting_structure": "a calculated one from the Alexandria database"}, "ground_state": {"method": "r²SCAN+rVV10", "program": "dft", "energy_above_hull_meV_per_atom": 38, "magnetic_order": "none"}, "notes_on_the_results": {"notes": ["HSE06 puts the conduction bottom near k = (0, 0.31, 0.02), so the electrons' masses may differ from these."]}, "run_times": {"this_property": ["r²SCAN+rVV10 single point with band energies, 2 runs (7 atoms, 48 k-points): 8 s (bands at 2 k-points) and 16 s (bands at 72 k-points) on 4 vCPUs (Intel Xeon).", "r²SCAN+rVV10 single point with band energies, 4 runs (7 atoms, 48 k-points): from 7 s (bands at 270 k-points) to 13 s (bands at 249 k-points) on 16 vCPUs, summing to 39 s.", "BoltzTraP2, band interpolation and Boltzmann transport (7 atoms, 3 bands, 555 irreducible k-points): 6 s on 4 vCPUs (AMD EPYC).", "Together these used 12 vCPU-minutes."]}}